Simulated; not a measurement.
{"formula": "AlP", "space_group": "F-43m", "property": "a dopant's or impurity's charge states, levels and formation energy", "of": {"defect": "interstitial Ti"}, "series": ["Guests between the atoms in AlP (F-43m)", "Ti between the atoms in different crystals"], "results": {"r²SCAN": {"method": {"name": "r²SCAN supercell at one k-point, searched from several starting structures in PBEsol, corrected for its size, and set against HSE06's band edges, with the energies of the states that are stable or nearly so from a larger supercell of 128 atoms", "program": "VASP 6.6.1 for the supercells and the alignment of the band edges, and our DFT code for the host's permittivities, gap in HSE06 and competing phases, with our own scripts for the search, the relaxations and the size correction", "known_error": "As it's run here, against 10 measured levels of interstitials (all in Si or Ge), this method was 0.08 eV off on average, or 7% of the gap (18% at worst), where guessing mid-gap is 27% off. Any that it didn't find in the gap (2) count as at its edge. That passed our mark. The tests of the method as it's run here weren't blind: the calculation, and our rules for which values count, were refined after results on those cases had been seen, though nothing was fitted to them. Formation energies were checked only for 8 interstitial 3d metals in Si, and were 0.43 eV (16%) from measured ones on average, and mostly too low.", "formation_energies": "They are VASP's, all lowered by 0.04 eV, which is our DFT code's difference from it on single points at a charge of +1, each with its own elements. That is because VASP's PAW files here are lighter."}, "values": {"host_band_gap_in_HSE06_eV": 2.28, "stable_charges": [4, 3, 2, 1, 0], "further_charges_may_be_stable": true, "transition_levels": [{"charges": "+4/+3", "above_valence_band_eV": 0.14, "below_conduction_band_eV": 2.14}, {"charges": "+3/+2", "above_valence_band_eV": 0.32, "below_conduction_band_eV": 1.97}, {"charges": "+2/+1", "above_valence_band_eV": 0.85, "below_conduction_band_eV": 1.43}, {"charges": "+1/0", "above_valence_band_eV": null, "below_conduction_band_eV": null}], "formation_energy_with_fermi_level_at_valence_band_top_eV": {"+4": -0.04, "+3": 0.11, "+2": 0.42, "+1": 1.28, "0": null}, "formation_energy_with_fermi_level_in_mid_gap_eV": 2.42, "growth_for_these_energies": {"favours_the_defect": "most", "chemical_potentials_from_elements_at_0_K_eV": {"Ti": -1.31}, "in_equilibrium_with": ["solid TiAl₃", "solid TiP from the Materials Project"]}, "unpaired_electrons": {"+4": 0, "+3": 1, "+2": 2, "+1": 3}, "capture_of_a_carrier": {"charge_before": 2, "captures": "electron", "zero_phonon_line_eV": 1.43, "relaxation_energy_eV": 0.16, "mean_phonon_energy_meV": 48, "huang_rhys_factor": 3.3, "classical_barrier_to_nonradiative_capture_eV": 2.51, "emission_peak_if_radiative_eV": 1.27, "emission_width_at_300_K_eV": 0.24}}, "bader_charges": {"method": "Bader's partition of r²SCAN's density in our DFT code, on VASP's structures and spins, in units of e. They are usually much smaller than formal charges.", "by_the_cell's_charge": {"+4": {"guest": 1.55, "nearest_neighbours": [{"element": "P", "count": 4, "mean_charge": -1.94, "in_the_perfect_crystal": -2.21}]}, "+3": {"guest": 1.42, "nearest_neighbours": [{"element": "Al", "count": 2, "mean_charge": 2.18, "in_the_perfect_crystal": 2.21}, {"element": "P", "count": 4, "mean_charge": -2.06, "in_the_perfect_crystal": -2.21}]}, "+2": {"guest": 1.18, "nearest_neighbours": [{"element": "Al", "count": 4, "mean_charge": 2.17, "in_the_perfect_crystal": 2.21}, {"element": "P", "count": 6, "mean_charge": -2.15, "in_the_perfect_crystal": -2.21}]}, "+1": {"guest": 0.95, "nearest_neighbours": [{"element": "Al", "count": 4, "mean_charge": 2.15, "in_the_perfect_crystal": 2.21}, {"element": "P", "count": 6, "mean_charge": -2.21, "in_the_perfect_crystal": -2.21}]}}}, "second_code": {"method": "Our DFT code repeated the stable states in r²SCAN as single points on VASP's structures and spins, with its own PAW files and its own energies of the elements. It then searched each for a lower electronic state, with the spin free and the atoms held. The structures, the band edges, any change in a larger supercell and any hydrogen-like estimate are taken from the first calculation, so those aren't checked.", "levels_above_valence_band": {"(+4/+3)": {"VASP_eV": 0.14, "dft_eV": 0.14, "difference_as_percent_of_the_gap": -0.1}, "(+3/+2)": {"VASP_eV": 0.32, "dft_eV": 0.33, "difference_as_percent_of_the_gap": 0.4}, "(+2/+1)": {"VASP_eV": 0.85, "dft_eV": 0.85, "difference_as_percent_of_the_gap": -0.2}}, "formation_energy_from_the_elements_in_mid_gap": {"VASP_eV": 1.15, "dft_eV": 1.11, "difference_as_percent": -3.6}, "search_by_charge": {"+4": "It found no state more than 0.05 eV lower.", "+3": "It found no state more than 0.05 eV lower.", "+2": "It found no state more than 0.05 eV lower.", "+1": "It found no state more than 0.05 eV lower."}}, "g0w0": {"method": "Our DFT code ran G₀W₀ from r²SCAN, without spin–orbit coupling, on the host's own cell, with a k-mesh of 4×4×4, and on the defect's closed shells, with the supercell's 54 sites and one k-point. A closed shell's quasiparticle gives the level with the atoms held, and our own code corrects that for the cell's size, taking its charge as a point. VASP's energy of the relaxation that follows is added where an electron leaves, and subtracted where one arrives. A level that takes several electrons at once is the mean of its steps. These levels weren't converged in the cell's size or checked against measurements, and a d or f level can depend strongly on the functional from which G₀W₀ starts.", "host's_gap_eV": 2.67, "levels": {"(+4/+3)": {"r²SCAN's_level_as_percent_of_HSE06's_gap": 6, "G₀W₀'s_level_above_its_valence_band_eV": 0.3, "as_percent_of_its_gap": 11, "steps": [{"from_charge": 4, "to_charge": 3, "G₀W₀'s_level_with_the_atoms_held_eV": 0.25, "r²SCAN's_relaxation_energy_eV": 0.15, "change_in_a_larger_supercell_eV": 0.21}]}}}}, "HSE06": {"method": {"name": "HSE06 supercell at one k-point, with the atoms relaxed from where r²SCAN left them after a search in PBEsol, and corrected for its size, with r²SCAN's changes of energy in a larger supercell of 128 atoms", "program": "Our DFT code, after the semilocal runs in VASP 6.6.1, with our own scripts for the search, the relaxations and the size correction", "known_error": "As it's run here, against 9 measured levels of interstitials (all in Si or Ge), this method was 0.13 eV off on average, or 12% of the gap (28% at worst), where guessing mid-gap is 26% off. Any that it didn't find in the gap (2) count as at its edge. That missed our pass mark, since it lacked over a fifth of the levels. It gave no value for 1 more. The tests of the method as it's run here weren't blind: the calculation, and our rules for which values count, were refined after results on those cases had been seen, though nothing was fitted to them."}, "values": {"host_band_gap_eV": 2.28, "stable_charges": [3, 2, 1, 0], "further_charges_may_be_stable": true, "transition_levels": [{"charges": "+3/+2", "above_valence_band_eV": 0.16, "below_conduction_band_eV": 2.12}, {"charges": "+2/+1", "above_valence_band_eV": 0.9, "below_conduction_band_eV": 1.38}, {"charges": "+1/0", "above_valence_band_eV": null, "below_conduction_band_eV": null}], "capture_of_a_carrier": {"charge_before": 2, "captures": "electron", "zero_phonon_line_eV": 1.38, "relaxation_energy_eV": 0.18, "mean_phonon_energy_meV": 47, "huang_rhys_factor": 3.8, "classical_barrier_to_nonradiative_capture_eV": 2.03, "emission_peak_if_radiative_eV": 1.21, "emission_width_at_300_K_eV": 0.25}}}, "DD-RSH-CAM": {"method": {"name": "DD-RSH-CAM supercell at one k-point, with the atoms relaxed from where r²SCAN left them after a search in PBEsol, and corrected for its size, with r²SCAN's changes of energy in a larger supercell of 128 atoms", "program": "Our DFT code, after the semilocal runs in VASP 6.6.1, with our own scripts for the search, the relaxations and the size correction", "known_error": "As it's run here, against 9 measured levels of interstitials (all in Si or Ge), this method was 0.23 eV off on average, or 20% of the gap (54% at worst), and mostly too high, where guessing mid-gap is 26% off. Any that it didn't find in the gap (2) count as at its edge. That missed our pass mark, since it lacked over a fifth of the levels. It gave no value for 1 more. The tests of the method as it's run here weren't blind: the calculation, and our rules for which values count, were refined after results on those cases had been seen, though nothing was fitted to them."}, "values": {"host_band_gap_eV": 2.49, "stable_charges": [3, 2, 1, 0], "further_charges_may_be_stable": true, "transition_levels": [{"charges": "+3/+2", "above_valence_band_eV": 0.17, "below_conduction_band_eV": 2.32}, {"charges": "+2/+1", "above_valence_band_eV": 1.13, "below_conduction_band_eV": 1.35}, {"charges": "+1/0", "above_valence_band_eV": null, "below_conduction_band_eV": null}], "capture_of_a_carrier": {"charge_before": 2, "captures": "electron", "zero_phonon_line_eV": 1.35, "relaxation_energy_eV": 0.18, "mean_phonon_energy_meV": 47, "huang_rhys_factor": 3.9, "classical_barrier_to_nonradiative_capture_eV": 1.86, "emission_peak_if_radiative_eV": 1.17, "emission_width_at_300_K_eV": 0.26}}}}, "agreement": "The functionals r²SCAN, HSE06 and DD-RSH-CAM agree that this defect can turn positive (a donor level), but not on its charges: in r²SCAN it is stable at a charge of +4, +3, +2, +1 and 0; in HSE06 and DD-RSH-CAM at +3, +2, +1 and 0. A level counts here however deep it is, and needn't dope the crystal. Further charges may be stable in each. Of the levels that can be compared, (+2/+1) differs most: r²SCAN, HSE06 and DD-RSH-CAM put it 37%, 39% and 45% of the way up their gaps, and differ by 8% of the gap. Levels that aren't settled in r²SCAN, HSE06 and DD-RSH-CAM are left out of this comparison, and may differ more. These results aren't independent: the hybrids start from r²SCAN's structures and spins, or from each other's, and try no other charge, and r²SCAN takes HSE06's band edges.", "formation_energy_from_the_elements_in_mid_gap": {"about": "The guest comes from its element at 0 K, and any atom that it replaces returns to its own, so no compound limits their chemical potentials. The Fermi level is in the middle of HSE06's gap, and each method has its own lowest charge there. The elements have r²SCAN's structures and magnetic orders in each method, but for weak moments and moves worth under 0.05 eV, and any change that r²SCAN found in a larger supercell is added in each. Unless it's noted otherwise, the r²SCAN and rev-vdW-DF2 values are VASP's, shifted by our DFT code's difference from it on single points in r²SCAN. The HSE06 value comes from the same code and supercells as its levels, with no dispersion forces. The rev-vdW-DF2 value comes from single points in VASP on r²SCAN's structures and spins, at each charge within 0.5 eV of the lowest in r²SCAN. HSE06's and rev-vdW-DF2's formation energies haven't been checked against measurements.", "r²SCAN": {"program": "VASP, shifted towards our DFT code", "charge": 1, "energy_eV": 1.11}, "HSE06": {"no_value": "It isn't settled in this method."}, "rev-vdW-DF2": {"program": "VASP, shifted towards our DFT code", "charge": 1, "energy_eV": 1.48}, "agreement": {"on_the_sign": "they agree", "spread_eV": 0.37, "spread_as_percent_of_the_mean_size": 29}}, "explaining_quantities": {"about": "These are for the first supercell, and the charges that came out stable, except those whose energy is only an estimate. Each functional relaxes from the last one's structure, and stops once it's predicted to gain under 8 meV more (16 in r²SCAN, after its first step), so distances may be a few hundredths of an Å off its own minimum, or still the last one's. One k-point can split bonds that should be equal, by as much as 6% for a soft centre in a narrow gap, and so a splitting of that size doesn't show a real distortion. A guest's move off its site may be false too. Orbitals are Kohn–Sham ones at the supercell's one k-point, which misses the band edges, and count from that functional's own valence-band top with no correction for the cell's charge, so they aren't transition levels. The nearest atoms needn't all be bonded.", "host_band_edges_on_r²SCAN's_structure_with_the_mean_potentials_aligned": {"r²SCAN": {"valence_band_top_eV": 0.0, "conduction_band_bottom_eV": 1.93}, "HSE06": {"valence_band_top_eV": -0.3, "conduction_band_bottom_eV": 1.98}}, "host_static_permittivity_in_r²SCAN_principal_values": [9.5, 9.5, 9.5], "r²SCAN": {"moments_and_shares": "within VASP's atomic spheres", "by_charge": {"+4": {"nearest_atoms_Å": {"P": [2.34, 2.34, 2.35, 2.36]}, "largest_move_of_a_host_atom_Å": 0.21, "the_cell's_moment_μB": 0, "highest_filled_orbital": {"eV": -0.32, "percent_on_the_guest": 4}, "lowest_empty_orbital": {"eV": 0.91, "percent_on_the_guest": 78}}, "+3": {"no_atom_moved_in_this_functional": true, "nearest_atoms_Å": {"P": [2.37, 2.37, 2.38, 2.38], "Al": [2.87, 2.89, 2.9, 2.91, 2.91, 2.92]}, "largest_move_of_a_host_atom_Å": 0.18, "the_cell's_moment_μB": 1, "moment_on_the_guest_μB": 0.65, "highest_filled_orbital": {"eV": 0.68, "percent_on_the_guest": 76}, "lowest_empty_orbital": {"eV": 1.11, "percent_on_the_guest": 74}}, "+2": {"nearest_atoms_Å": {"Al": [2.56, 2.56, 2.61, 2.61], "P": [2.66, 2.72, 2.72, 2.73, 2.73, 2.73]}, "largest_move_of_a_host_atom_Å": 0.24, "the_cell's_moment_μB": 2, "moment_on_the_guest_μB": 1.39, "highest_filled_orbital": {"eV": 0.42, "percent_on_the_guest": 79}, "lowest_empty_orbital": {"eV": 1.08, "percent_on_the_guest": 82}}, "+1": {"nearest_atoms_Å": {"Al": [2.55, 2.56, 2.57, 2.57], "P": [2.72, 2.72, 2.72, 2.72, 2.72, 2.73]}, "largest_move_of_a_host_atom_Å": 0.19, "the_cell's_moment_μB": 3, "moment_on_the_guest_μB": 1.8, "highest_filled_orbital": {"eV": 1.02, "percent_on_the_guest": 80}, "lowest_empty_orbital": {"eV": 2.31, "percent_on_the_guest": 42}}}}, "HSE06": {"moments_and_shares": "Hirshfeld's and Voronoi's, in our DFT code", "by_charge": {"+3": {"nearest_atoms_Å": {"P": [2.38, 2.38, 2.38, 2.39], "Al": [2.88, 2.9, 2.9, 2.92, 2.92, 2.92]}, "largest_move_of_a_host_atom_Å": 0.18, "the_cell's_moment_μB": 1, "moment_on_the_guest_μB": 0.71, "highest_filled_orbital": {"eV": 0.32, "percent_on_the_guest": 46}, "lowest_empty_orbital": {"eV": 1.68, "percent_on_the_guest": 39}}, "+2": {"nearest_atoms_Å": {"Al": [2.58, 2.58, 2.62, 2.62], "P": [2.65, 2.71, 2.71, 2.71, 2.71, 2.72]}, "largest_move_of_a_host_atom_Å": 0.26, "the_cell's_moment_μB": 2, "moment_on_the_guest_μB": 1.44, "highest_filled_orbital": {"eV": 0.14, "percent_on_the_guest": 52}, "lowest_empty_orbital": {"eV": 1.9, "percent_on_the_guest": 50}}, "+1": {"no_atom_moved_in_this_functional": true, "nearest_atoms_Å": {"Al": [2.55, 2.56, 2.57, 2.57], "P": [2.72, 2.72, 2.72, 2.72, 2.72, 2.73]}, "largest_move_of_a_host_atom_Å": 0.19, "the_cell's_moment_μB": 3, "moment_on_the_guest_μB": 1.87, "highest_filled_orbital": {"eV": 0.92, "percent_on_the_guest": 54}, "lowest_empty_orbital": {"eV": 2.74, "percent_on_the_guest": 6}}}}, "DD-RSH-CAM": {"moments_and_shares": "Hirshfeld's and Voronoi's, in our DFT code", "by_charge": {"+3": {"nearest_atoms_Å": {"P": [2.38, 2.39, 2.4, 2.41], "Al": [2.89, 2.9, 2.91, 2.92, 2.92, 2.92]}, "largest_move_of_a_host_atom_Å": 0.18, "the_cell's_moment_μB": 1, "moment_on_the_guest_μB": 0.77, "highest_filled_orbital": {"eV": -0.11, "percent_on_the_guest": 40}, "lowest_empty_orbital": {"eV": 1.99, "percent_on_the_guest": 36}}, "+2": {"nearest_atoms_Å": {"Al": [2.59, 2.59, 2.62, 2.62], "P": [2.65, 2.71, 2.71, 2.71, 2.72, 2.72]}, "largest_move_of_a_host_atom_Å": 0.26, "the_cell's_moment_μB": 2, "moment_on_the_guest_μB": 1.49, "highest_filled_orbital": {"eV": -0.14, "percent_on_the_guest": 44}, "lowest_empty_orbital": {"eV": 2.39, "percent_on_the_guest": 42}}, "+1": {"no_atom_moved_in_this_functional": true, "nearest_atoms_Å": {"Al": [2.55, 2.56, 2.57, 2.57], "P": [2.72, 2.72, 2.72, 2.72, 2.72, 2.73]}, "largest_move_of_a_host_atom_Å": 0.19, "the_cell's_moment_μB": 3, "moment_on_the_guest_μB": 1.9, "highest_filled_orbital": {"eV": 0.78, "percent_on_the_guest": 53}, "lowest_empty_orbital": {"eV": 2.96, "percent_on_the_guest": 4}}}}}, "structure": {"host": {"relaxed_in": "r²SCAN", "relaxed_by": "our DFT code", "cell": {"a": 5.478}, "sites": [["Al", "4a", 0, 0, 0], ["P", "4c", 0.25, 0.25, 0.25]], "starting_structure": "a measured one from the Crystallography Open Database"}, "defect_in_r²SCAN": {"supercell_vectors_Å": [[-8.218, 0.0, 8.218], [0.0, 8.218, 8.218], [-8.218, 8.218, 0.0]], "the_16_nearest_atoms_from_the_guest_by_charge_Å": {"+4": [["P", -1.36, 1.34, 1.36], ["P", 1.36, 1.34, -1.35], ["P", -1.35, -1.37, -1.35], ["P", 1.36, -1.37, 1.35], ["Al", 0.0, -2.94, 0.0], ["Al", 2.94, 0.0, 0.01], ["Al", -2.94, 0.0, -0.01], ["Al", 0.01, 0.0, 2.94], ["Al", -0.01, 0.0, -2.94], ["Al", 0.0, 2.94, 0.0], ["P", -4.13, -1.39, 1.39], ["P", 1.39, -1.39, -4.13], ["P", -1.39, -1.4, 4.13], ["P", 4.13, -1.4, -1.39], ["P", 1.39, -4.13, -1.39], ["P", -1.39, -4.13, 1.39]], "+3": [["P", 1.36, -1.39, 1.36], ["P", -1.35, -1.41, -1.35], ["P", 1.4, 1.34, -1.38], ["P", -1.38, 1.34, 1.4], ["Al", -0.01, 2.87, -0.01], ["Al", -2.89, 0.02, -0.01], ["Al", -0.01, 0.02, -2.9], ["Al", 2.91, 0.01, 0.0], ["Al", 0.0, 0.01, 2.91], ["Al", 0.0, -2.92, 0.0], ["P", 1.38, 4.12, 1.39], ["P", 1.38, -1.39, -4.12], ["P", -4.12, -1.39, 1.38], ["P", -1.39, 4.12, -1.39], ["P", 4.13, -1.4, -1.38], ["P", -1.38, -1.4, 4.13]], "+2": [["Al", -1.48, 1.48, -1.47], ["Al", 1.48, 1.48, 1.48], ["Al", 1.53, -1.46, -1.52], ["Al", -1.53, -1.46, 1.52], ["P", 0.0, -2.66, 0.0], ["P", 0.02, 0.0, -2.72], ["P", -0.01, 0.0, 2.72], ["P", -2.73, 0.0, 0.02], ["P", 2.73, 0.0, -0.01], ["P", 0.0, 2.73, 0.0], ["Al", -1.38, -4.09, -1.39], ["Al", 1.39, -4.09, 1.39], ["Al", -1.38, -1.38, -4.12], ["Al", -4.12, -1.38, -1.38], ["Al", 1.39, -1.38, 4.12], ["Al", 1.4, 1.39, -4.11]], "+1": [["Al", -1.47, 1.47, -1.48], ["Al", 1.48, 1.47, 1.48], ["Al", -1.48, -1.49, 1.48], ["Al", 1.48, -1.49, -1.48], ["P", 0.0, 2.72, 0.0], ["P", -2.72, -0.01, 0.01], ["P", 0.01, -0.01, -2.72], ["P", 2.72, 0.0, -0.01], ["P", -0.01, 0.0, 2.72], ["P", 0.0, -2.73, 0.0], ["Al", 1.38, 4.09, -1.37], ["Al", -1.37, 4.09, 1.38], ["Al", -4.1, 1.36, 1.38], ["Al", 1.38, 1.36, -4.1], ["Al", -1.38, 1.36, 4.1], ["Al", -4.1, -1.39, -1.37]]}}}, "notes": {"on all the methods": ["Charges from +4 to −4 were calculated, in a supercell of 54 atoms whose images lie 11.6 Å apart. There, at one mean-value k-point, away from Γ, VASP relaxed 122 defect structures with PBEsol, and then, with r²SCAN, the best at each charge that the defect held. A relaxation stops, often at its first step in the second functional, once it is predicted to gain under 4 meV more in the first or 8 meV in the second (16 after its first step), and that gain is counted. One that runs out of steps may have up to 50 meV left. The size correction (after Kumagai and Oba) uses a static permittivity of 9.5. Of the structures in PBEsol, 72 began from random places, at charges of +4, +3, +2, +1, 0 and −1, and two of these came to no usable end. Where PBEsol left other forms near the best there, the lowest few were relaxed in r²SCAN too. Last, eleven in PBEsol began from the best structure of a nearby charge. That stage found no clearly lower state that is counted.", "Only its likeliest places and some random ones were calculated, so a lower one may have been missed.", "A guest that takes a host atom's site, and leaves that atom between the others, can count as this defect too, but the search often misses such forms. The values aren't compared with those of the two as separate defects, which may cost less.", "Only the nearest neighbours are listed, so longer bonds may be left out.", "Every value leaves out spin–orbit coupling, which in r²SCAN narrows the host's gap by 0.02 eV (1%).", "The host was relaxed with its symmetry kept. On a coarser k-mesh that both codes took, VASP's gap with the supercell's PAW files differs from our DFT code's in HSE06 by +0.004 eV (+0.2%), and in DD-RSH-CAM by +0.014 eV (+0.6%).", "DD-RSH-CAM's share of exact exchange comes from the electronic permittivity in r²SCAN, and wasn't made self-consistent. Fitted to the screening in the random-phase approximation on r²SCAN's bands, its inverse range is 1.23 Å⁻¹.", "The search can still miss a lower structure. In 91 settled defects of a random sample, twelve further random starting structures at each charge that they held lowered the least energy at some Fermi level by over 0.1 eV in 11, in r²SCAN's first supercell. The median of those falls was 0.4 eV (17% of the gap), and the largest 1.9 eV. Counting unstable charges too, 27 of 424 states fell by over 0.1 eV. This record's values include no such further random structures.", "To scale any error here, 0.1 eV is 4.4% of this crystal's gap in HSE06. The tests and other runs of ours that the methods' notes cite mostly used earlier builds of the programs."], "on r²SCAN": ["Aligned by the mean electrostatic potential, HSE06's valence-band top lies 0.30 eV below r²SCAN's, and its conduction-band bottom 0.05 eV above r²SCAN's, whose gap is 1.93 eV with the supercell's settings. Unless it is said below, a deep level stays put while those edges move, so its depth changes by that edge's shift.", "With r²SCAN, VASP also relaxed the states that are stable or nearly so in a larger supercell, of 128 atoms whose images lie 15.5 Å apart, and corrected them likewise. That changed their energies by −0.28 eV at +4, −0.07 eV at +3, −0.06 eV at +2 and −0.04 eV at +1. One more state was run in that cell, but at a charge of 0 in a form that isn't r²SCAN's stable one, a carrier that was held in the first cell didn't stay localised there by our test, which can be too strict, so its energy is less sure. The results include those changes, while the structures and the relaxation that follows a capture are the first cell's. Any other charge takes the change of the nearest one that was repeated. Counting from the valence-band top, the first cell alone gave (+3/+2) at 0.30 eV; (+2/+1) at 0.84 eV; (+1/0) not settled. A still larger cell might move (+4/+3) by up to as much again, either way.", "The level (+1/0) isn't given: a further electron may well be held like the one before it, but this method can't show how deeply. It isn't known whether the defect can turn negative.", "At a charge of +4, it has 4 P at 2.35 Å. At a charge of +3, with one unpaired electron and 85% of the atoms' spin on one Ti, it has 4 P at 2.38 Å and 2 Al at 2.87 to 2.89 Å. At a charge of +2, with two unpaired electrons and 92% of the atoms' spin on one Ti, it has 4 Al at 2.56 to 2.61 Å and 6 P at 2.66 to 2.73 Å. At a charge of +1, with three unpaired electrons and 90% of the atoms' spin on one Ti, it has 4 Al at 2.56 Å and 6 P at 2.72 Å.", "From its element at 0 K, whatever else that would form, it costs 1.31 eV less.", "At a charge of +2 the defect can capture an electron from the conduction-band bottom, which frees 1.43 eV. The atoms then move, by 0.9 amu^½ Å in mass-weighted distance, and give 0.16 eV to phonons, so the emission peaks at 1.27 eV. Of that relaxation, 0.05 eV is the correction for the cell's size, mostly for the ions' polarisation beyond it. The motion and its forces are only those within the cell. By the forces that set off that motion, the phonons' mean energy is 48 meV, and so the Huang–Rhys factor is 3.3. That makes the band 0.21 eV wide at half its height in the cold, and 0.24 eV at 300 K. The two states' parabolas cross 2.5 eV up, which is the classical barrier to capture without light. Any error in HSE06's gap passes into these energies. Stiff modes rule the phonons' mean energy, so the Huang–Rhys factor is a lower bound. This isn't the light of a transition within Ti's own d or f shells, which wasn't calculated. In our tests of an earlier version of this method in GaN, emission peaks were 0.15 to 0.9 eV too low, or 4 to 26% of its gap.", "Where Ti has a partly filled d or f shell, its levels are less sure, since r²SCAN misplaces such a shell. That near the valence-band top, and at so high a charge, (+4/+3) may not lie in the gap at all, given the error of the correction for the cell's size.", "These further numbers aren't settled. By r²SCAN's own states, at +4, +3, +2, +1, 0, −1, −2, −3 and −4, (+1/0) lies 0.11 eV inside the conduction band.", "These numbers aren't settled, and are only for information. With the Fermi level at the valence-band top, the formation energy came out at 3.51 eV or less at a charge of 0. A bound isn't a run's energy, but that of the next charge with a weakly bound carrier added.", "With the Fermi level at the valence-band top, the formation energy is 6.22 eV at a charge of −1, 9.37 eV at −2, 12.84 eV at −3 and 16.70 eV at −4. By these runs those charges are never stable, and in a larger cell the defect may not keep them.", "With the Fermi level less than 0.01 eV above the valence-band top its energy is below zero, so it would form until it had pushed the Fermi level back.", "The size correction reaches 3.6 eV in the first supercell, so the energy at a charge of +4 and +3 is less sure. The level (+4/+3) lies inside r²SCAN's own valence band, and would leave the gap if it moved with that edge to HSE06's. The charge +3 is stable by only 0.09 eV, which is within this method's error, so it may not be stable at all.", "The chemical potentials rest on energies at 0 K in r²SCAN, by our DFT code, of the elements, the host and any competing phases, each relaxed within its symmetry and searched for lower magnetic states in small cells. Those phases were picked from lists of known and predicted crystals by earlier calculations and learned potentials' estimates, so one may have been missed. Unmeasured cells that seem to be only the host with a little of the guest weren't counted."], "on HSE06": ["Our DFT code then relaxed the perfect cell and nine of the defect's structures in HSE06, on the same lattice. The perfect cell's atoms hardly moved. The valence-band top is the perfect cell's highest level, moved by HSE06's step from its k-point to the true top, and the gap of 2.3 eV is HSE06's by our DFT code.", "At each structure's end our DFT code searched for a lower electronic state, with the net spin free. The atoms were held in that search, so it can miss a state that is lower only once they have moved. For the states that count it found none more than 0.03 eV lower.", "With r²SCAN, VASP also relaxed the states that are stable or nearly so in a larger supercell, of 128 atoms whose images lie 15.5 Å apart, and corrected them likewise. That changed their energies by −0.28 eV at +4, −0.07 eV at +3, −0.06 eV at +2 and −0.04 eV at +1. One more state was run in that cell, but at a charge of 0 in a form that isn't r²SCAN's stable one, a carrier that was held in the first cell didn't stay localised there by our test, which can be too strict, so its energy is less sure. HSE06 wasn't run in that cell, and its energies at those charges are given the same changes. A still larger cell might move a level by up to as much again, either way. Any other charge takes the change of the nearest one that was repeated.", "As the Fermi level rises through the gap, the defect's charge goes from +3 to +2, then +1, then 0. (+3/+2) lies 0.16 eV above the valence-band top and 2.12 eV below the conduction-band bottom. (+2/+1) lies 0.90 eV above the valence-band top and 1.38 eV below the conduction-band bottom. (+1/0) isn't settled: at a charge of 0, a further electron may well be held like the one before it, but this method can't show by how much. It isn't known whether the defect can turn negative.", "Counting from the valence-band top, the study from r²SCAN's energies, in the same gap, has (+4/+3) at 0.14 eV; (+3/+2) at 0.32 eV; (+2/+1) at 0.85 eV; (+1/0) not settled.", "At a charge of +3, with one unpaired electron and 70% of the atoms' spin on one Ti, it has 4 P at 2.38 Å and 3 Al at 2.90 Å. At a charge of +2, with two unpaired electrons and 72% of the atoms' spin on one Ti, it has 4 Al at 2.58 to 2.62 Å and 6 P at 2.65 to 2.72 Å. At a charge of +1, with three unpaired electrons and 62% of the atoms' spin on one Ti, it has 4 Al at 2.56 Å and 6 P at 2.72 Å.", "The defect's own relaxation in HSE06 gained 0.00 eV at +4, 0.01 eV at +3, 0.02 eV at +2, 0.00 eV at +1, 0.02 eV at 0, 0.00 eV at −1, 0.00 eV at −2, 0.01 eV at −3 and 0.01 eV at −4.", "At a charge of +2 the defect can capture an electron from the conduction-band bottom, which frees 1.38 eV. The atoms then move, by 0.9 amu^½ Å in mass-weighted distance, and give 0.18 eV to phonons, so the emission peaks at 1.21 eV. Of that relaxation, 0.06 eV is the correction for the cell's size, mostly for the ions' polarisation beyond it. The motion and its forces are only those within the cell. By the forces that set off that motion, the phonons' mean energy is 47 meV, and so the Huang–Rhys factor is 3.8. That makes the band 0.22 eV wide at half its height in the cold, and 0.25 eV at 300 K. The two states' parabolas cross 2.0 eV up, which is the classical barrier to capture without light. Any error in HSE06's gap passes into these energies. Stiff modes rule the phonons' mean energy, so the Huang–Rhys factor is a lower bound. This isn't the light of a transition within Ti's own d or f shells, which wasn't calculated. This hybrid's light, as it's calculated here, wasn't checked against measurement.", "Where Ti has a partly filled d or f shell, its levels are less sure, since its starting structures and spins come from semilocal functionals, and a hybrid too can misplace such a shell. That near the valence-band top, and at so high a charge, (+3/+2) may not lie in the gap at all, given the error of the correction for the cell's size.", "These further numbers aren't settled. By HSE06's own states, at +4, +3, +2, +1, 0, −1, −2, −3 and −4, (+1/0) lies 0.15 eV inside the conduction band. The energy of so spread an electron depends on the cell. At its one k-point, the perfect crystal's lowest empty level lies 0.61 eV above the conduction-band bottom, and the electron gains up to 0.12 eV by exchange with itself."], "on DD-RSH-CAM": ["Our DFT code then relaxed the perfect cell and nine of the defect's structures in DD-RSH-CAM, on the same lattice. The perfect cell's atoms hardly moved. The valence-band top is the perfect cell's highest level, moved by DD-RSH-CAM's step from its k-point to the true top, and the gap of 2.5 eV is DD-RSH-CAM's by our DFT code. DD-RSH-CAM's share of exact exchange falls from 100% at short range to 14% at long range, which is the inverse of the crystal's electronic permittivity, and is half way between at 0.4 Å.", "At each structure's end our DFT code searched for a lower electronic state, with the net spin free. The atoms were held in that search, so it can miss a state that is lower only once they have moved. For the states that count it found none more than 0.03 eV lower.", "With r²SCAN, VASP also relaxed the states that are stable or nearly so in a larger supercell, of 128 atoms whose images lie 15.5 Å apart, and corrected them likewise. That changed their energies by −0.28 eV at +4, −0.07 eV at +3, −0.06 eV at +2 and −0.04 eV at +1. One more state was run in that cell, but at a charge of 0 in a form that isn't r²SCAN's stable one, a carrier that was held in the first cell didn't stay localised there by our test, which can be too strict, so its energy is less sure. DD-RSH-CAM wasn't run in that cell, and its energies at those charges are given the same changes. A still larger cell might move a level by up to as much again, either way. Any other charge takes the change of the nearest one that was repeated.", "As the Fermi level rises through the gap, the defect's charge goes from +3 to +2, then +1, then 0. (+3/+2) lies 0.17 eV above the valence-band top and 2.32 eV below the conduction-band bottom. (+2/+1) lies 1.13 eV above the valence-band top and 1.35 eV below the conduction-band bottom. (+1/0) isn't settled: at a charge of 0, a further electron may well be held like the one before it, but this method can't show by how much. It isn't known whether the defect can turn negative.", "Counting from the valence-band top, the study from r²SCAN's energies, in HSE06's gap of 2.3 eV, has (+4/+3) at 0.14 eV; (+3/+2) at 0.32 eV; (+2/+1) at 0.85 eV; (+1/0) not settled. That puts (+4/+3) 2.14 eV, (+3/+2) 1.97 eV and (+2/+1) 1.43 eV below HSE06's conduction-band bottom.", "At a charge of +3, with one unpaired electron and 76% of the atoms' spin on one Ti, it has 4 P at 2.39 Å and 3 Al at 2.90 Å. At a charge of +2, with two unpaired electrons and 75% of the atoms' spin on one Ti, it has 4 Al at 2.59 to 2.62 Å and 6 P at 2.65 to 2.72 Å. At a charge of +1, with three unpaired electrons and 63% of the atoms' spin on one Ti, it has 4 Al at 2.56 Å and 6 P at 2.72 Å.", "The defect's own relaxation in DD-RSH-CAM gained 0.00 eV at +4, 0.02 eV at +3, 0.02 eV at +2, 0.00 eV at +1, 0.03 eV at 0, 0.01 eV at −1, 0.01 eV at −2, 0.00 eV at −3 and 0.01 eV at −4.", "At a charge of +2 the defect can capture an electron from the conduction-band bottom, which frees 1.35 eV. The atoms then move, by 0.9 amu^½ Å in mass-weighted distance, and give 0.18 eV to phonons, so the emission peaks at 1.17 eV. Of that relaxation, 0.06 eV is the correction for the cell's size, mostly for the ions' polarisation beyond it. The motion and its forces are only those within the cell. By the forces that set off that motion, the phonons' mean energy is 47 meV, and so the Huang–Rhys factor is 3.9. That makes the band 0.22 eV wide at half its height in the cold, and 0.26 eV at 300 K. The two states' parabolas cross 1.9 eV up, which is the classical barrier to capture without light. Any error in DD-RSH-CAM's gap passes into these energies. Stiff modes rule the phonons' mean energy, so the Huang–Rhys factor is a lower bound. This isn't the light of a transition within Ti's own d or f shells, which wasn't calculated. This hybrid's light, as it's calculated here, wasn't checked against measurement.", "Where Ti has a partly filled d or f shell, its levels are less sure, since its starting structures and spins come from semilocal functionals, and a hybrid too can misplace such a shell. That near the valence-band top, and at so high a charge, (+3/+2) may not lie in the gap at all, given the error of the correction for the cell's size.", "These further numbers aren't settled. By DD-RSH-CAM's own states, at +4, +3, +2, +1, 0, −1, −2, −3 and −4, (+1/0) lies 0.05 eV inside the conduction band. The energy of so spread an electron depends on the cell. At its one k-point, the perfect crystal's lowest empty level lies 0.61 eV above the conduction-band bottom, and the electron gains up to 0.24 eV by exchange with itself."]}, "run_times": ["HSE06 single point, with a search for lower states, in our DFT code, 2 runs (54 to 55 atoms): 95 to 373 s each on 8 vCPUs (AMD EPYC, Intel Xeon).", "HSE06 relaxation, with a search for lower states, in our DFT code, 10 runs (54 to 55 atoms): 53 to 826 s each on 8 vCPUs (AMD EPYC, Intel Xeon).", "HSE06 band edges of the host in our DFT code (2 atoms): 23 s on 16 vCPUs (Intel Xeon).", "DD-RSH-CAM single point, with a search for lower states, in our DFT code, 2 runs (54 to 55 atoms): 192 to 457 s each on 8 vCPUs (AMD EPYC, Intel Xeon).", "DD-RSH-CAM relaxation, with a search for lower states, in our DFT code, 10 runs (54 to 55 atoms): 149 to 1,207 s each on 8 vCPUs (AMD EPYC, Intel Xeon).", "DD-RSH-CAM band edges of the host in our DFT code (2 atoms): 28 s on 16 vCPUs (Intel Xeon).", "HSE06 single point of a reference in our DFT code (2 atoms): 21 s on 8 vCPUs (AMD EPYC).", "r²SCAN single point, with a search for lower states, in our DFT code, 5 runs (54 to 55 atoms): 27 to 108 s each on 8 vCPUs (AMD EPYC, Intel Xeon).", "r²SCAN single point of a reference in our DFT code (2 atoms): 5 s on 8 vCPUs (AMD EPYC).", "G₀W₀ of the host in our DFT code (2 atoms): 8 s on 16 vCPUs (AMD EPYC).", "G₀W₀ of a doped supercell in our DFT code (55 atoms): 120 s on 16 vCPUs (Intel Xeon)."]}